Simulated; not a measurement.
{"formula": "CsCoFe2Cl8", "space_group": "P-1", "property": "orbital make-up of the electronic states", "method": {"name": "r²SCAN+U+rVV10 (U = 2.3 eV on Co and 2.5 eV on Fe), with Löwdin's projections of the states", "program": "our DFT code", "known_error": "In our tests on eleven compounds of Cr to Ni, VASP's U, which acts on other orbitals than our DFT code's, gave the d states 1 to 9 points more of the valence edge, in one made the lowest empty state another band's, and moved the d states' centre up by up to 0.4 eV and the anion's p down by up to 0.6 in the five where those were compared, while another choice of orbitals often changes a share by 10 to 60% of itself."}, "notes": ["Our DFT code projects the states on free atoms' orbitals, made orthogonal by Löwdin's method, and our own script averages over energy, so counts and shares are approximate.", "A shell's centre is the mean energy of the middle 80% of its filled states, over all its element's atoms, and its marks are the means around their 10% and 90% points. Its count includes its share of the bonds, so a formally empty shell has one too.", "Energies are from the Fermi level, and states are counted down to −12 eV, or −17 for Cs 5p and Cl 3p. A shell may have gaps between its marks, so its centre is a mean and needn't be a level. Weight in a distant band can pull a mark far out, and the centre too.", "The U lowers the filled states of the shell that it acts on and raises the empty ones, so these figures depend on its size.", "Densities of states are of both spins, and are converged to about 5%, except beside narrow peaks and in dips. Those at the Fermi level are averaged over about 0.1 eV, so beside a steep edge they take in its tail.", "The empty d shell of Cs isn't projected on, though those of Ca, Sr and Ba are. So the other atoms' figures take in part of that weight, and can read up to about a fifth higher than they would beside one of those three.", "The rest of the states lies in shells that aren't named, such as most elements' outer s, or in no orbital, as between the atoms. Most metals' empty p shells aren't projected on, so their neighbours' counts and shares take in part of that weight.", "These states are calculated without spin–orbit coupling, which would split Cs 5p.", "The remaining notes are on the crystal's structure and ground state.", "The crystal's structure is within 0.1 Å of space group C2/m.", "r²SCAN+U+rVV10 can choose the wrong magnetic order, or give one to a crystal that really has none.", "With a U, an order of the d orbitals can distort a crystal far more than it really does."], "caution": "The crystal's structure or ground state is in some doubt; see the notes after the results.", "values": {"filled_shells": {"Cs 5p": {"electrons_per_atom": 6.0, "centre_eV": -7.42, "lower_mark_eV": -7.5, "upper_mark_eV": -7.1}, "Co 3d": {"electrons_per_atom": 7.2, "centre_eV": -4.26, "lower_mark_eV": -6.1, "upper_mark_eV": -1.9}, "Fe 3d": {"electrons_per_atom": 6.0, "centre_eV": -5.5, "lower_mark_eV": -6.7, "upper_mark_eV": -1.6}, "Cl 3p": {"electrons_per_atom": 5.6, "centre_eV": -3.08, "lower_mark_eV": -5.3, "upper_mark_eV": -1.8}}, "states_at_the_fermi_level_per_eV_per_atom": 0.64, "mean_states_per_eV_per_atom_in_ranges_from_the_fermi_level": {"−1.5 to 0 eV": 0.094, "−0.3 to 0 eV": 0.28, "0 to 0.3 eV": 0.28, "0 to 1.5 eV": 0.055}, "shares_at_the_fermi_level_percent": {"Fe 3d": 77, "Cl 3p": 21, "the rest": 1}, "states_at_the_fermi_level_per_eV_per_atom_of_its_element": {"Co 3d": 0.034, "Fe 3d": 2.96, "Cl 3p": 0.2}}, "structure": {"cell": {"a": 6.141, "b": 6.184, "c": 9.442, "alpha": 80.59, "beta": 80.26, "gamma": 68.51}, "sites": [["Cs", "1a", 0, 0, 0], ["Co", "1b", 0, 0, 0.5], ["Fe", "2i", 0.396, 0.3968, 0.301], ["Cl", "2i", 0.2077, 0.7161, 0.6908], ["Cl", "2i", 0.2351, 0.2358, 0.5053], ["Cl", "2i", 0.2826, 0.7908, 0.308], ["Cl", "2i", 0.3291, 0.3243, 0.0926]], "relaxed_in": "r²SCAN+U+rVV10 (U = 2.3 eV on Co and 2.5 eV on Fe)", "starting_structure": "a calculated one from the Alexandria database"}, "ground_state": {"method": "r²SCAN+U+rVV10", "program": "our DFT code", "energy_above_hull_meV_per_atom": 94, "magnetic_order": "ferrimagnetic", "kind_of_order_is_decided_in_this_method": false}, "notes_on_the_results": {"notes": ["Within 1.5 eV of the Fermi level the density of states, per eV and atom and averaged over about 0.1 eV, is highest (0.64) at the Fermi level. It stays above half of that from −0.13 to +0.13 eV. Unaveraged, it is under 0.002, as in a gap or a very light band, from about +0.17 to +1.62 eV.", "The remaining notes are on the crystal's structure and ground state.", "The crystal's relaxation began in space group C2/m with 12 atoms in the primitive cell, and didn't keep that symmetry.", "The magnetic order is undecided, since the lowest states are too close to rank with confidence.", "The electrons with a U may settle in several states, and this is the lowest that a search found in this cell.", "The ground state's Fermi level lies about 0.2 eV above a gap of about 1.2 eV, with 1 electron between them for every 12 atoms, and about 0.1 eV below a gap of about 1.5 eV, with 1 hole between them for every 12 atoms.", "The crystal comes out as a metal with its U, which suits insulators: a U favours moments, and an order of charges or orbitals that would open a gap can be missed."]}, "run_times": {"this_property": ["Our DFT code, r²SCAN+U+rVV10 single point with density of states (12 atoms, 144 k-points, 1,008-point k-mesh for the density of states, spin-polarised): 20 min on 16 vCPUs (Intel Xeon)."]}}